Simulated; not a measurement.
{"formula": "CsYCdSe3", "space_group": "Cmcm", "property": "relaxed structure and ground state", "method": {"name": "SCAN", "program": "VASP 6.6.1", "in_general": "The crystal is relaxed with density functional theory in VASP, a plane-wave PAW code, using SCAN, a meta-GGA functional, with spin. DFT starts from a learned potential's guess (PET-MAD or PET-OMat) where that lies near the starting structure, and from the starting structure too where the guess goes far. A few collinear magnetic orders are tried wherever a moment survives, and the relaxation keeps the starting symmetry unless such an order lowers it. All this is at 0 K, for perfectly ordered crystals, without zero-point energy, spin–orbit coupling, a Hubbard U or long-range dispersion forces. VASP gives the energies, forces and stresses, and our own optimiser moves the atoms and the cell, with the stress corrected for the finite cutoff."}, "values": {"volume_Å3_per_atom": 31.82, "density_g_per_cm3": 4.97, "formation_energy_eV_per_atom": -1.575, "band_gap_eV": 2.63, "least_direct_gap_eV": 2.63, "magnetic_order": "none"}, "structure": {"cell": {"a": 4.266, "b": 16.076, "c": 11.136}, "sites": [["Cs", "4c", 0, 0.2567, 0.25], ["Y", "4a", 0, 0, 0], ["Cd", "4c", 0, 0.5412, 0.25], ["Se", "4c", 0, 0.941, 0.25], ["Se", "8f", 0, 0.3816, 0.5459]], "relaxed_in": "SCAN", "starting_structure": "a measured one from the Crystallography Open Database", "before_relaxation": {"space_group": "Cmcm", "cell": {"a": 4.239, "b": 15.819, "c": 11.064}, "sites": [["Cs", "4c", 0, 0.2576, 0.25], ["Y", "4a", 0, 0, 0], ["Cd", "4c", 0, 0.5423, 0.25], ["Se", "4c", 0, 0.9408, 0.25], ["Se", "8f", 0, 0.3796, 0.5451]]}}, "measured": ["Measured at 153 K: a = 4.239 Å, b = 15.819 Å and c = 11.064 Å (Mitchell et al., Inorganic Chemistry, 2003; COD 4313788). The relaxed volume is 2.9% larger. In the measured cell, the relaxed fractional coordinates put every atom within 0.04 Å of its measured place."], "notes_on_the_results": {"notes": ["Relaxed CsYCdSe₃: space group Cmcm, 12 atoms in the primitive cell, 31.82 Å³ per atom, 4.97 g/cm³", "Neighbours: Cs has 8 Se (2 at 3.65, 4 at 3.83 and 2 at 3.86 Å). Y has 6 Se (4 at 2.90 and 2 at 2.94 Å) [YSe₆ octahedron, angles 85 to 95°]. Cd has 4 Se (2 at 2.59 and 2 at 2.67 Å) [CdSe₄ tetrahedron, angles 106 to 123°]. Se1 has 2 Cd at 2.67 Å (106° apart), 2 Y at 2.94 Å and 2 Cs at 3.65 Å. Se2 has 1 Cd at 2.59 Å, 2 Y at 2.90 Å and 3 Cs (2 at 3.83 and 1 at 3.86 Å). The shortest Y–Cd distance is 3.57 Å.", "Formation energy: −1.575 eV per atom, from bcc Cs (space group Im-3m), hcp Y (space group P6_3/mmc, ferromagnetic in SCAN, unlike the real metal), hcp Cd (space group P6_3/mmc) and trigonal Se (space group P3_121).", "Magnetism: no moments survive from a start with parallel spins.", "Band gap (SCAN): 2.63 eV, direct, at Γ."]}, "run_times": {"this_calculation": ["VASP, SCAN single point, 2 runs (12 atoms): 3.8 min (20 k-points, spin-polarised, light settings) and 4.8 min (81 k-points) on 4 vCPUs (AMD EPYC).", "The learned potential PET-OMat, finite-difference Hessian to precondition DFT's relaxation (12 atoms): 14 s on 4 vCPUs (Intel Xeon).", "VASP, SCAN relaxation (12 atoms, 20 k-points, 3 steps): 3.4 min on 16 vCPUs (AMD EPYC).", "VASP, SCAN single point with band energies (12 atoms, 24 k-points, bands at 53 k-points): 4.2 min on 16 vCPUs (AMD EPYC).", "Together these used 2.6 vCPU-hours."]}}